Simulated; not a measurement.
{"formula": "BaGaSbO5", "space_group": "C2/c", "property": "surface energy and band edges", "of": {"face": "(1 1 0)", "termination": "O, with Ba at 0.15 Å beneath it as cut"}, "method": {"name": "r²SCAN on a slab, with HSE06 for the band edges that are marked so", "program": "dft", "known_error": "In our tests on ten faces, ionisation energies were on average 0.4 eV off in HSE06 and 0.8 in r²SCAN, and up to 1.1 and 1.7 too low (MgO), and seven faces' affinities 0.3 and 0.4 eV off on average, and up to 0.9 and 1.2; the surface energy is untested."}, "notes": ["The band edges are the crystal's own, and leave out the face's states in the gap.", "The cut breaks 9.4 Ba–O (2.64 to 2.66 Å) and 4.7 Ga–O (1.87 Å) bonds per nm², besides 4.7 Ba–O (3.48 Å) contacts, for the two new faces together.", "The slab is bare and stoichiometric. A learned potential (PET-OMat) chose its cut and starting positions, from which r²SCAN relaxed it, with its middle held. A reconstruction may have been missed.", "The values leave out spin–orbit coupling.", "The remaining notes are on the crystal's structure and ground state.", "The gap in r²SCAN is typically 20 to 30% too narrow, by our tests."], "caution": "Some of these results are doubtful; see the notes after them.", "values": {"surface_energy_J_per_m2": 0.76, "ionisation_energy_eV": 6.13, "electron_affinity_eV": 3.45, "ionisation_energy_hse06_eV": 6.92, "electron_affinity_hse06_eV": 3.19, "gap_at_face_eV": 1.65, "filled_surface_states_above_valence_top_eV": 1.03, "tensile_surface_stress_averaged_over_directions_N_per_m": 0.2, "outer_atoms_move_out_from_slab_middle_A": {"O": -0.15}}, "structure": {"cell": {"a": 7.058, "b": 9.5, "c": 7.449, "beta": 113.94}, "sites": [["Ba", "4e", 0, 0.3373, 0.25], ["Ga", "4e", 0, 0.6938, 0.25], ["Sb", "4a", 0, 0, 0], ["O", "4e", 0, 0.0626, 0.25], ["O", "8f", 0.0929, 0.1941, 0.5986], ["O", "8f", 0.2048, 0.4294, 0.9131]], "relaxed_in": "r²SCAN", "starting_structure": "a calculated one from the Alexandria database", "slab": {"atoms": 48, "thickness_A": 16.0, "surface_cell": {"a": 5.92, "b": 7.45, "gamma": 104.0}}}, "ground_state": {"method": "r²SCAN", "program": "dft", "energy_above_hull_meV_per_atom": 37, "magnetic_order": "none"}, "notes_on_the_results": {"notes": ["Relaxing forms new Ga–O bonds of 1.96 Å in place of severed ones.", "It moves Ga atoms by up to 1.1 Å, so the values are of a face that has rearranged, and may no longer end as it was cut.", "The surface energy isn't converged with thickness: a thinner slab gives 0.95 J/m²."]}, "run_times": {"this_property": ["The learned potential PET-OMat, first guess at the structure, which DFT may not use (16 atoms): 11 s on 4 vCPUs (AMD EPYC).", "The learned potential PET-OMat, screening and relaxations of candidate slabs, 3 runs (at most 128 atoms): from 1.7 min (1 face) to 18 min (14 faces) on 16 vCPUs (AMD EPYC), summing to 21 min.", "r²SCAN relaxation in a fixed cell, 6 runs (cell with vacuum): from 29 s (32 atoms, 9 k-points, 6 steps) to 4.7 min (144 atoms, 4 k-points, 8 steps) on 16 vCPUs (Intel Xeon), summing to 11 min.", "r²SCAN single point, 8 runs (cell with vacuum): from 12 s (32 atoms, 12 k-points) to 1.8 min (144 atoms, 6 k-points) on 16 vCPUs (Intel Xeon), summing to 6.6 min.", "r²SCAN single point, 4 runs: from 26 s (16 atoms, 72 k-points) to 49 s (16 atoms, 84 k-points) on 4 vCPUs (Intel Xeon), summing to 2.5 min.", "r²SCAN single point with band energies, 3 runs (cell with vacuum): from 63 s (48 atoms, 12 k-points, bands at 29 k-points) to 4.4 min (144 atoms, 6 k-points, bands at 12 k-points) on 16 vCPUs (Intel Xeon), summing to 7.8 min.", "r²SCAN single point with band energies, 2 runs (16 atoms, 45 k-points, bands at 1 k-point): 14 to 15 s each on 4 vCPUs (Intel Xeon).", "HSE06 single point with band energies (16 atoms, 45 k-points, bands at 1 k-point): 28 s on 16 vCPUs (Intel Xeon).", "HSE06 single point, 3 runs (cell with vacuum): from 90 s (32 atoms, 6 k-points) to 2.8 min (96 atoms, 2 k-points) on 16 vCPUs (Intel Xeon), summing to 6.5 min.", "Together these used 14 vCPU-hours.", "These runs were for 3 cuts of its faces together."]}}